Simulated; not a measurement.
{"formula": "Ba2NiOsO6", "space_group": "P-3m1", "property": "magnetic moments under pressure", "method": {"name": "r²SCAN+U (U = 2.4 eV on Ni), from cells of slightly less and more volume with the shape and atoms relaxed, at 0 K", "program": "dft", "known_error": "In our tests of r²SCAN on three strongly magnetic metals, the net moment's fall with pressure was within 12% of the measured one in two of them, but three times too small in YFe₂, and in 29 crystals whose d ln m/d ln V was 1 or more, another meta-GGA found no magnetic order in half, and typically differed by a factor of two in the rest."}, "notes": ["The values leave out spin–orbit coupling.", "The remaining notes are on the crystal's structure and ground state.", "The magnetic orders were compared without spin–orbit coupling, which is strong on Os, and can change which is lowest.", "r²SCAN+U can choose the wrong magnetic order, or give one to a crystal that really has none."], "caution": "The crystal's structure or ground state is in some doubt; see the notes after the results.", "structure": {"cell": {"a": 5.742, "c": 14.095}, "sites": [["Ba", "2c", 0, 0, 0.2489], ["Ba", "2d", "1/3", "2/3", 0.0901], ["Ba", "2d", "1/3", "2/3", 0.4032], ["Ni", "1a", 0, 0, 0], ["Ni", "2d", "1/3", "2/3", 0.6516], ["Os", "1b", 0, 0, 0.5], ["Os", "2d", "1/3", "2/3", 0.8417], ["O", "6i", 0.1588, 0.8412, 0.5772], ["O", "6i", 0.1722, 0.8278, 0.9166], ["O", "6i", 0.5145, 0.4855, 0.2449]], "relaxed_in": "r²SCAN+U (U = 2.4 eV on Ni)", "starting_structure": "a measured one from the Crystallography Open Database"}, "values": {"log_moment_slope_with_log_volume": 0.08, "hydrostatic_bulk_modulus_GPa": 129}, "ground_state": {"method": "r²SCAN+U", "program": "dft", "energy_above_hull_meV_per_atom": 0, "magnetic_order": "ferrimagnetic", "kind_of_order_is_decided_in_this_method": false}, "notes_on_the_results": {"notes": ["With 2% less and more volume (steps of 0.02 in ln V), and the shape and atoms relaxed, in the same magnetic order, the pressure changes by +2.71 and −2.46 GPa, which is a bulk modulus of 129 GPa. Each 1% of volume changes a by 0.34% and c by 0.31%.", "The integral of the spin density's size, which is 0.38 μB per atom, changes by −0.18% when squeezed and by +0.16% when stretched, so d ln m/d ln V is 0.08. The net moment changes by +0.010 and −0.011 μB per formula unit.", "The remaining notes are on the crystal's structure and ground state.", "The magnetic order is undecided, since the lowest states are too close to rank with confidence.", "The Os ions lie on a symmetry axis and, by a rough count from the net moment, may have their d level partly filled. Uniform strains that split it led to no clearly lower state, but no run started from a Jahn–Teller distortion that alternates from ion to ion. So r²SCAN+U could have missed a gap that needs such a distortion, or an order of the orbitals or charges.", "The ground state's Fermi level lies about 0.2 eV below a gap of about 0.5 eV, with 3 holes between them for every 30 atoms.", "The crystal comes out as a metal with its U, which suits insulators: a U favours moments, and an order of charges or orbitals that would open a gap can be missed.", "Spin–orbit coupling takes the ground state's density of states at the Fermi level from 0.53 to 0.37 per eV per atom. So large a change may come from a sharp peak, and is then unreliable."]}, "run_times": {"this_property": ["r²SCAN+U relaxation in a fixed cell, 5 runs (30 atoms, 243 k-points, spin-polarised): from 66 s (2 steps) to 2.8 min (5 steps) on 16 vCPUs (Intel Xeon), summing to 10 min."]}}